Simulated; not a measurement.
{"fragment": "CH3N(CH2)CHCHN(CH2)CH2", "formula": "C6H11N2", "face": "δ-Ni₂Si(100)", "about": "Part of a network of reactions for the thermal atomic layer deposition of Ni2Si on itself. The slab was cut from the crystal at rev-vdW-DF2's lattice (a = 5.016, b = 3.715, c = 7.040 Å), and is 6.9 Å thick, with its lowest 44% of atoms held and Ni outermost. In rev-vdW-DF2 it had the lowest surface energy, by only 1 to 3%, of 57 endings of 9 low-index faces that aren't polar, each in its smallest cell, at chemical potentials midway between those of the film's equilibria with its two neighbouring solids. In rev-vdW-DF2's tests of this slab with Cl, CO and an adatom, a finer k-mesh than the energies' moved an energy of adsorption by up to 0.007 eV (0.5%), a wider cell (where the site was the same) by 0.009 eV (0.7%), and more held layers by 0.07 eV (5.0%), where the percentages are of those energies' mean size. The film is taken to be this form of the crystal, though it may grow in another, or be amorphous.", "method": "Plane-wave PAW DFT. rev-vdW-DF2 made the structures and vibrations, from starts that learned potentials proposed, and r²SCAN+rVV10, optB88-vdW and RPBE are single points on those structures. optB88-vdW is close kin to rev-vdW-DF2, so their agreement shows little, and RPBE has no dispersion, so it binds large fragments too weakly. A star marks what is adsorbed. Each fragment is alone in its cell on a clean face, where a film that grows is crowded and rough. Energies are electronic, with no zero-point energy unless they say so. The slab is Ni48Si24, with its lowest 32 atoms held, in a cell of 1.05 nm² by 22.5 Å, with a dipole correction. Its k-mesh is 2×2 shifted for structures and 3×3 for energies, which are extrapolated from a Gaussian smearing of 0.2 eV. Each energy had a search for lower electronic states. rev-vdW-DF2's also tested for a magnet, and the other methods have spin only where it found one. Free molecules and solids were relaxed in rev-vdW-DF2 too, in cells and meshes of their own, and each method has one cutoff for them and the slab. Atoms count as bonded within 1.22 times the sum of their covalent radii plus 0.1 Å, and hollows of different stacking aren't told apart. Wavenumbers are with the slab held still, so by the reduced mass the stretch of a bond to one of its atoms is too low, by up to about half where that atom is much the lighter.", "search": "The learned potential PET-MAD relaxed 112 starts, which were made by docking it at random sites. It then tried 96 changes to the lowest. Another learned potential relaxed 144 more starts. DFT relaxed 5 of the proposed structures.", "known_errors": ["Against 9 binding energies of H, O and small molecules on Ru, Rh and Ir, derived from measurements, the mean absolute error was 0.33 eV (29% of the mean size) in rev-vdW-DF2, 0.49 (43%) in r²SCAN+rVV10, 0.33 (29%) in optB88-vdW and 0.29 (25%) in RPBE. In rev-vdW-DF2, all of them were too strong. RPBE's error is mostly that of NH₃ and two alkanes, which it binds too weakly or not at all. In rev-vdW-DF2, 7 differences between them of over 0.2 eV (0.61 on average) were 25% off, and 100% had the right sign. So rev-vdW-DF2 missed our pass mark (0.2 eV and 25%, with differences under 50% off and 85% right in sign). Trends between faces are barely tested. No measured case had a halogen, a precursor or a large ligand, or was on Mo or a compound.", "A random 75 early fragments were searched again, about three times as hard and from another seed. In rev-vdW-DF2 that found a state over 0.1 eV lower (3% of a mean formation energy) in 6 of them, by at most 0.8 eV. The larger ones among them had had about 50 to 65 starts on PET-MAD, where later ones have 112."], "first_starts_that_became_something_else_on_PET-MAD": {"cyclo[CH2CH2N(CHCHN(CH2)(CH3))]*": 3, "cyclo[CH(CHN(CH2)(CH3))CH2N(CH2)]*": 1, "cyclo[CH(N(CH2)(CH3))CH2N(CH2)CH]*": 1}, "formation_energy_eV": {"reaction": "6 CH4(g) + 2 NH3(g) → CH3N(CH2)CHCHN(CH2)CH2* + 9.5 H2(g)", "rev-vdW-DF2": 5.94, "r²SCAN+rVV10": 6.7, "optB88-vdW": 5.91, "RPBE": 9.0, "range": "3.09 eV, 45% of their mean size (0.79 eV without RPBE)", "signs": "agree"}, "in_rev-vdW-DF2": {"bonded": "C to 1 Ni (×5)", "bonds_to_the_slab_Å": {"C1–Ni(s)": [2.07], "C5–Ni(s)": [2.04], "C8–Ni(s)": [2.04], "C10–Ni(s)": [2.2], "C13–Ni(s)": [2.0]}, "own_bonds_Å": {"C1–N4": 1.43, "N4–C5": 1.42, "N4–C8": 1.41, "C8–C10": 1.42, "C10–N12": 1.37, "N12–C13": 1.43, "N12–C16": 1.45}, "bader_charge_e": -0.22, "bader_charges_e": {"C1": 0.19, "N4": -1.06, "C5": 0.21, "C8": 0.27, "C10": 0.37, "N12": -1.08, "C13": 0.2, "C16": 0.34}, "work_function_eV": {"clean": 4.95, "with_it": 3.86}, "d_band_centre_of_the_bonded_atoms_when_clean_eV": -1.41, "largest_move_of_a_slab_atom_Å": 0.41, "wavenumbers_cm-1": "82 99 123 128 166 193 252 287 311 364 373 376 406 447 483 507 535 545 604 631 655 755 821 840 849 891 949 984 1064 1069 1075 1100 1104 1185 1221 1245 1312 1337 1359 1391 1404 1415 1425 1434 1442 1519 2864 2951 2952 2954 2992 3033 3040 3041 3051 3094 3110", "poses_and_their_eV_above_it_on_the_structures_mesh": [["C to 1 Ni (×5)", 0.0], ["C to 1 Ni (×5)", 0.19], ["C to 1 Si; C to 1 Ni (×4)", 0.19], ["C to 1 Ni (×4)", 0.32], ["C to 1 Ni (×3)", 0.35]], "structure_Å": "C1 0.00 0.00 1.54; H2 -0.12 1.09 1.59; H3 0.85 -0.32 2.16; N4 -1.21 -0.63 1.96; C5 -2.44 0.07 1.87; H6 -2.31 1.11 2.20; H7 -3.23 -0.45 2.42; C8 -1.26 -2.04 1.99; H9 -2.22 -2.45 2.34; C10 -0.07 -2.80 2.02; H11 0.88 -2.27 1.98; N12 0.10 -4.11 2.36; C13 1.35 -4.71 2.04; H14 2.18 -4.05 2.34; H15 1.44 -5.69 2.52; C16 -1.05 -4.99 2.51; H17 -1.47 -5.26 1.52; H18 -0.74 -5.90 3.03; H19 -1.83 -4.49 3.09; Ni(s) 0.72 -0.51 -0.32; Ni(s) -3.43 0.12 0.08; Ni(s) -0.95 -2.50 0.03; Ni(s) 1.73 -4.95 0.08"}, "run_times": ["a search for a fragment's poses with the learned potential PET-MAD (91 atoms): 711 s on 16 vCPUs (AMD EPYC).", "relaxations with a learned potential, and not DFT (91 atoms): 38 s on one shared H100.", "rev-vdW-DF2 relaxation of a slab, 6 runs (72 to 91 atoms): 23 to 379 s each on 16 vCPUs (AMD EPYC, Intel Xeon).", "rev-vdW-DF2 single point on a slab, with a search for lower electronic states, 3 runs (72 to 91 atoms): 21 to 332 s each on 16 vCPUs (AMD EPYC).", "r²SCAN+rVV10 single point on a slab, with a search for lower electronic states, 2 runs (72 to 91 atoms): 89 to 475 s each on 16 vCPUs (AMD EPYC, Intel Xeon).", "optB88-vdW single point on a slab, with a search for lower electronic states, 2 runs (72 to 91 atoms): 32 to 53 s each on 16 vCPUs (AMD EPYC).", "RPBE single point on a slab, with a search for lower electronic states, 2 runs (72 to 91 atoms): 26 to 46 s each on 16 vCPUs (AMD EPYC, Intel Xeon).", "rev-vdW-DF2 force constants of an adsorbate by finite differences in the DFT code, 4 runs (91 atoms): 353 to 1,037 s each on 16 vCPUs (AMD EPYC, Intel Xeon)."]}